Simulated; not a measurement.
{"formula": "Mn2Fe", "space_group": "Cm", "property": "plasma frequency and Fermi velocity", "method": {"name": "r²SCAN", "program": "The DFT code and BoltzTraP2 26.3.1", "known_error": "In our tests on 28 metals, its plasma frequencies missed the measured ones by 13% in the median and were mostly too high, most of all in the magnets Fe and FeSn, at 1.7 and 2.6 times the measured."}, "notes": ["BoltzTraP2 interpolated the bands from 392 irreducible k-points. The sums over the Fermi surface are at 300 K, without spin–orbit coupling. The plasma frequency is Drude's, unscreened. All electrons are taken to have one mean free path λ, which isn't calculated. Correlations that make electrons heavier are left out.", "These are the figures of the magnetic order that is given, and can change much with that order.", "The remaining notes are on the crystal's structure and ground state.", "r²SCAN puts the magnetic metals Cr, Fe and Co too low in energy beside many of their compounds, so one that has been made can seem unstable, most of all where that element is among its competing phases.", "r²SCAN can give a metal moments that are too large, or that the real one lacks, and can choose the wrong order.", "r²SCAN's large moments on Mn made several metals' volumes over 5% too large in our tests."], "caution": "The crystal's structure or ground state is in some doubt; see the notes after the results.", "values": {"plasma_frequency_eV": 2.53, "rms_fermi_velocity_1e5_m_per_s": 2.45, "resistivity_times_mean_free_path_1e-16_ohm_m2": 20.4, "lowest_plasma_frequency_eV": 1.44, "highest_plasma_frequency_eV": 3.62, "resistivity_times_mean_free_path_along_best_axis_1e-16_ohm_m2": 10.4, "resistivity_times_mean_free_path_along_worst_axis_1e-16_ohm_m2": 59.8}, "structure": {"cell": {"a": 8.969, "b": 3.197, "c": 5.713, "beta": 108.33}, "sites": [["Mn", "2a", 0, 0, 0], ["Mn", "2a", 0.0034, 0, 0.5067], ["Mn", "2a", 0.3364, 0, 0.6762], ["Mn", "2a", 0.6724, 0, 0.3535], ["Fe", "2a", 0.3251, 0, 0.1591], ["Fe", "2a", 0.6728, 0, 0.8613]], "relaxed_in": "r²SCAN", "starting_structure": "a calculated one from the Alexandria database"}, "ground_state": {"method": "r²SCAN", "program": "dft", "energy_above_hull_meV_per_atom": 51, "magnetic_order": "antiferromagnetic"}, "notes_on_the_results": {"notes": ["The plasma frequency is 3.62 eV along b, 2.00 at 6° from the normal to the bc plane and 1.44 at 6° from c, with a root mean square of 2.53. On their own k-mesh, these sums have 0.53 states per eV and atom at the Fermi level.", "The resistivity times λ is 10.4 × 10⁻¹⁶ Ω m² along b, 29.1 at 6° from a and 59.8 at 6° from the normal to the ab plane, with a harmonic mean of 20.4.", "The remaining notes are on the crystal's structure and ground state.", "The crystal's relaxation moved far from the starting structure."]}, "run_times": {"this_property": ["r²SCAN single point with band energies, 3 runs (12 atoms, 576 k-points, spin-polarised): from 40 s (bands at 137 k-points) to 72 s (bands at 320 k-points) on 16 vCPUs (AMD EPYC), summing to 2.8 min.", "BoltzTraP2, band interpolation and Boltzmann transport, 2 runs (12 atoms, 16 bands): 6 s (392 irreducible k-points) and 7 s (137 irreducible k-points) on 4 vCPUs (AMD EPYC).", "Together these used 46 vCPU-minutes."]}}